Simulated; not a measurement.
{"formula": "Sc4BCl6", "space_group": "Pbam", "property": "optical response and colour of a metal", "method": {"name": "r²SCAN", "program": "dft", "known_error": "In our tests on 21 metals, its reflectance near 633 nm missed the measured one by 4 percentage points in the median, but by 19 to 28 in copper, TiN and AuAl₂, and in an earlier test by 38 in VN."}, "notes": ["The spectrum is that of independent particles, without local fields or spin–orbit coupling. The free electrons' damping isn't calculated, but taken as 0.1 eV. The transitions between bands are smeared by 0.1 eV, and their lifetimes, which would smooth peaks and dips, are left out.", "A reflectance is a flat surface's at normal incidence, and the colour is that of its mirror reflection in daylight. They and ε are means over polarisations. The film is free-standing and has that mean ε, and the sunlight is AM1.5G. The sphere is far smaller than the wavelength, and a value for a range is a mean over photon energy. The dip is the lowest clear local minimum from 390 to 750 nm, and its place is only rough.", "The lowest plasmon is taken as the first energy at which ε₁ rises through zero with an ε₂ under 2, or under 5 if that zero is sharp. The strongest peak of energy loss can lie far higher."], "caution": "Some of these results are doubtful; see the notes after them.", "values": {"unscreened_plasma_energy_of_free_electrons_eV": 1.53, "least_unscreened_plasma_energy_over_polarisations_eV": 0.64, "polarisation_of_plasmon_and_onset": "along c", "lowest_plasmon_eV": 1.14, "interband_onset_eV": null, "width_of_clear_window_above_plasmon_eV": 0.4, "reflectance_percent": {"450 nm": 12, "550 nm": 21, "633 nm": 29, "650 nm": 28}, "permittivity_at_633_nm": {"ε1": 5.2, "ε2": 7.1}, "dip_in_reflectance": {"wavelength_nm": 480, "reflectance_percent": 9}, "interband_ε2": {"0.5 eV": 1.9, "0.75 eV": 0.25, "1 eV": 0.65, "1.25 eV": 0.43, "1.5 eV": 2.0, "2 eV": 7.1, "3 eV": 1.7, "5 eV": 1.3}, "colour_CIELAB": {"L*": 54, "a*": 5, "b*": 23, "C*": 23}, "sunlight_absorbed_by_an_opaque_piece_percent": 78, "daylight_through_a_10_nm_film_percent": 64, "width_of_hyperbolic_range_eV": 0.51, "absorption_of_a_small_sphere_in_water_um2_per_um3": {"400 to 700 nm": 14, "700 to 1350 nm": 4.0}, "mean_interband_ε2_from_800_to_2500_nm": 0.96}, "structure": {"cell": {"a": 11.987, "b": 12.188, "c": 3.6}, "sites": [["Sc", "4g", 0.1311, 0.1412, 0], ["Sc", "4h", 0.0993, 0.9108, 0.5], ["B", "2a", 0, 0, 0], ["Cl", "4g", 0.218, 0.805, 0], ["Cl", "4h", 0.0341, 0.2577, 0.5], ["Cl", "4h", 0.2422, 0.5569, 0.5]], "relaxed_in": "r²SCAN", "starting_structure": "a measured one from the Crystallography Open Database"}, "ground_state": {"method": "r²SCAN", "program": "dft", "energy_above_hull_meV_per_atom": 0, "magnetic_order": "none"}, "notes_on_the_results": {"notes": ["The DFT code found the electrons' ground state again for the spectrum, with its own PAW datasets, at the structure that an earlier build had relaxed. The spectrum's ε₁ includes, at each photon energy, the part from the empty bands above those that are summed, and from the atoms' cores where their datasets allow that.", "The free electrons' plasma energy is 1.53 eV (0.6 along a, 0.7 along b and 2.5 along c). The plasmon is given for light polarised along c, where the crystal conducts best. With the transitions between bands, the lowest plasmon lies at 1.14 eV, where that polarisation's ε₁ rises through zero and ε₂, with the free electrons' part, is 1.4. By axis, the lowest plasmons are: none under 8 eV (a zero at 0.20 eV is too damped) along a, none under 8 eV (a zero at 0.23 eV is too damped) along b and 1.14 eV along c.", "Up to 8 eV, the mean ε₂ of the transitions between bands has local peaks of 7.1 at 2.0 eV, 3.6 at 3.8 eV, 4.3 at 4.5 eV and 1.7 at 5.6 eV. For light polarised along c, the ε₂ of the transitions between bands is already over 1 at 0.3 eV, the lowest energy that is looked at, so no onset is given. But it falls under 1 higher up. Counting only energies below 5 eV, it stays there longest from 2.90 eV, and that stretch ends at 3.39 eV. It stays under 1 from the plasmon up to 1.53 eV, which is a clear window of 0.40 eV.", "At 633 nm, by axis, ε is 5.5 + 8.5i along a, 5.7 + 9.8i along b and 4.3 + 3.2i along c. Depending on the polarisation, it reflects 33% along a, 36% along b and 18% along c, a contrast of 17 points by the unrounded values.", "Between 0.5 and 5 eV, a small sphere of it in water absorbs with its most prominent peak at 4.80 eV, where its cross-section for each volume is 56 μm² per μm³ and ε is −1.8 + 3.5i for the polarisation that absorbs most. The sphere's plasmon needs ε₁ near −3.5 and a small ε₂.", "From 0.36 eV to 0.87 eV the crystal is hyperbolic: ε₁ is negative for one polarisation and positive for another, and in both larger in size than ε₂. The loss matters least at 0.69 eV, where ε is 3.6 + 0.98i along a, 3.4 + 1.1i along b and −7.1 + 2.0i along c. Its lower end is set by the positive ε₁, and just beyond it ε is 2.8 + 3.0i along b. Its upper end is set by the negative ε₁, and just beyond it ε is −1.9 + 2.1i along c.", "Its free electrons move almost only along one direction. Such a metal often opens a gap by a Peierls distortion, which needs a larger cell or less symmetry than the relaxation allows.", "The remaining notes are on the crystal's structure and ground state.", "The ground state's Fermi level lies about 0.2 eV above a gap of about 0.5 eV, with 2 electrons between them for every 22 atoms."]}, "run_times": {"this_property": ["r²SCAN single point with independent-particle optics (22 atoms, 126 k-points, 188 empty bands, k·p interpolation between 63 of the k-points): 3.7 min on 16 vCPUs (Intel Xeon)."]}}